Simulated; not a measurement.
{"formula": "Ca2AlCrO5", "space_group": "Ima2", "property": "magnetic ordering temperature, exchange couplings and magnons", "method": {"name": "r²SCAN linear response, with a classical Monte Carlo", "program": "The DFT code and UppASD 6.0.2", "known_error": "On insulators it came within a fifth of the measured ordering temperature for 10 of 16 in our first test, but within a quarter for only 3 of 11 in a second, where it gave 0.5 to 5 times the measured one."}, "notes": ["These values belong to the calculated collinear order, which may well not be the real one, and another order would have others.", "The spins are turned slightly, with all the electrons free to relax, and the energy is mapped on E = −Σ J e·e over pairs of unit vectors, so a positive J favours parallel spins.", "The magnons are from linear spin-wave theory without anisotropy.", "The response is on a k-mesh of 100 points, with 192 empty bands and a smearing of 0.05 eV.", "The response leaves out the U with which the crystal was relaxed.", "The Curie–Weiss temperature is much rougher than an ordering temperature, and can have the wrong sign where couplings compete.", "A coupling's neighbours are the number of such pairs that an atom of its first site has, on average.", "With the same couplings, quantum spins S would have mean-field and Curie–Weiss temperatures (S + 1)/S times as large as these classical ones.", "For Cr, Mn, Fe and Ni, r²SCAN's couplings are about 1.1 to 1.7 times too strong (judging by Alaei et al., arXiv:2504.15764). Classical spins order too low, which partly hides that in the temperature.", "The remaining notes are on the crystal's structure and ground state.", "In our tests on oxides, the gap in r²SCAN with a U missed measured ones by 0.5 eV on average, and was about as often too wide as too narrow.", "r²SCAN+U can choose the wrong magnetic order, or give one to a crystal that really has none."], "caution": "Some of these results are doubtful; see the notes after them.", "values": {"neel_temperature_K": 185, "mean_field_temperature_K": 395, "curie_weiss_temperature_K": -411, "model_keeps_the_order": true, "magnon_bandwidth_meV": 70, "fastest_magnon_speed_km_per_s": 30, "slowest_magnon_speed_km_per_s": 4.4, "mean_spins_with_what_they_induce_μB": {"Cr": 2.93}, "chief_couplings": [{"pair": "Cr–Cr", "distance_Å": 3.87, "neighbours": 4, "spins": "opposed", "J_meV": -26.0}, {"pair": "Cr–Cr", "distance_Å": 5.34, "neighbours": 2, "spins": "parallel", "J_meV": -0.7}, {"pair": "Cr–Cr", "distance_Å": 5.62, "neighbours": 2, "spins": "parallel", "J_meV": -0.7}, {"pair": "Cr–Cr", "distance_Å": 7.07, "neighbours": 2, "spins": "opposed", "J_meV": -0.13}]}, "structure": {"cell": {"a": 14.132, "b": 5.616, "c": 5.336}, "sites": [["Ca", "8c", 0.1078, 0.031, 0], ["Al", "4b", 0.25, 0.578, 0.0391], ["Cr", "4a", 0, 0, 0.4906], ["O", "4b", 0.25, 0.6477, 0.3687], ["O", "8c", 0.0151, 0.7471, 0.243], ["O", "8c", 0.144, 0.0686, 0.474]], "relaxed_in": "r²SCAN+U (U = 1 eV on Cr)", "starting_structure": "a calculated one from the Materials Project"}, "ground_state": {"method": "r²SCAN+U", "program": "dft", "energy_above_hull_meV_per_atom": 2, "magnetic_order": "antiferromagnetic"}, "notes_on_the_results": {"notes": ["In this calculation it is an insulator.", "All of one atom's couplings add up to: Cr +102 meV. In such a sum each counts as positive where it favours this order. The model fades them out between 7 and 14 Å, and each sum is of the faded ones, though the chief couplings are given whole. In the model, parallel spins lie 104 meV per spin above this order, with the structure held.", "In the model this order is stable against every small turn, so no spiral, canting or other order lies lower.", "In one direction its order has next to no stiffness, since its layers or chains are hardly coupled or since couplings cancel, and a lone layer or chain of such spins never quite orders. So the Monte Carlo's figure is only an estimate: the temperature at which the order spreads across the finite sample that was simulated, or across one of its layers. Whether and where the real crystal orders would depend on its anisotropy and on quantum fluctuations, which are left out."]}, "run_times": {"this_property": ["r²SCAN single point (18 atoms, 75 k-points, spin-polarised, light settings): 11 s on 16 vCPUs (AMD EPYC).", "r²SCAN single point with exchange couplings (18 atoms, 100 k-points, spin-polarised): 3.0 min on 16 vCPUs (AMD EPYC).", "UppASD, classical Heisenberg Monte Carlo temperature scan with the model's ground state and spin waves (2 spins and 106 couplings per cell, supercells of some thousands of spins): 73 s on 16 vCPUs (AMD EPYC).", "Together these used 70 vCPU-minutes."]}}